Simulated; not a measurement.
{"formula": "RhPd3As2", "space_group": "Ibam", "property": "orbital make-up of the electronic states", "method": {"name": "r²SCAN, with Löwdin's projections of the states", "program": "our DFT code", "known_error": "In our tests on 61 crystals, our DFT code and VASP agreed within 0.05 eV on a centre and 1 point on a share nine times in ten, but another choice of orbitals often changes a share by 10 to 60% of itself, and typically moves a centre by 0.1 eV, or by 0.3 for an early metal's d and 0.7 for a metal's p."}, "notes": ["Our DFT code projects the states on free atoms' orbitals, made orthogonal by Löwdin's method, and our own script averages over energy, so counts and shares are approximate.", "A shell's centre is the mean energy of the middle 80% of its filled states, over all its element's atoms, and its marks are the means around their 10% and 90% points. Its count includes its share of the bonds, so a formally empty shell has one too.", "Energies are from the Fermi level, and states are counted down to −12 eV, or −17 for As 4s and As 4p. A shell may have gaps between its marks, so its centre is a mean and needn't be a level. Weight in a distant band can pull a mark far out, and the centre too.", "Densities of states are of both spins, and are converged to about 5%, except beside narrow peaks and in dips. Those at the Fermi level are averaged over about 0.1 eV, so beside a steep edge they take in its tail.", "The rest of the states lies in shells that aren't named, such as most elements' outer s, or in no orbital, as between the atoms. Most metals' empty p shells aren't projected on, so their neighbours' counts and shares take in part of that weight."], "values": {"filled_shells": {"Rh 4d": {"electrons_per_atom": 8.2, "centre_eV": -3.51, "lower_mark_eV": -6.2, "upper_mark_eV": -1.5}, "Pd 4d": {"electrons_per_atom": 9.2, "centre_eV": -3.42, "lower_mark_eV": -5.7, "upper_mark_eV": -1.8}, "As 4s": {"electrons_per_atom": 1.6, "centre_eV": -12.47, "lower_mark_eV": -13.3, "upper_mark_eV": -5.5}, "As 4p": {"electrons_per_atom": 3.4, "centre_eV": -5.22, "lower_mark_eV": -7.0, "upper_mark_eV": -1.6}}, "states_at_the_fermi_level_per_eV_per_atom": 0.41, "mean_states_per_eV_per_atom_in_ranges_from_the_fermi_level": {"−1.5 to 0 eV": 0.36, "−0.3 to 0 eV": 0.34, "0 to 0.3 eV": 0.62, "0 to 1.5 eV": 0.55}, "shares_at_the_fermi_level_percent": {"Pd 4d": 33, "As 4p": 32, "Rh 4d": 22, "As 4s": 5, "the rest": 8}, "states_at_the_fermi_level_per_eV_per_atom_of_its_element": {"Rh 4d": 0.53, "Pd 4d": 0.27, "As 4s": 0.064, "As 4p": 0.4}}, "structure": {"cell": {"a": 5.546, "b": 12.351, "c": 5.551}, "sites": [["Rh", "4a", 0, 0, 0.25], ["Pd", "4b", 0.5, 0, 0.25], ["Pd", "8j", 0.2431, 0.1815, 0], ["As", "8j", 0.2331, 0.8753, 0]], "relaxed_in": "r²SCAN", "starting_structure": "a calculated one from the Alexandria database"}, "ground_state": {"method": "r²SCAN", "program": "our DFT code", "energy_above_hull_meV_per_atom": 46, "magnetic_order": "none"}, "notes_on_the_results": {"notes": ["Within 1.5 eV of the Fermi level the density of states, per eV and atom and averaged over about 0.1 eV, is highest (0.82) at the lower end of that range. Within 1.5 eV of the Fermi level it is lowest (0.16) at −0.70 eV."]}, "run_times": {"this_property": ["Our DFT code, r²SCAN single point with density of states (12 atoms, 7×7×7 k-mesh, 13×13×13 k-mesh for the density of states): 66 s on 16 vCPUs (Intel Xeon)."]}}